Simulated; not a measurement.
{"formula": "Be2SnGeP4", "space_group": "I-4", "property": "orbital make-up of the electronic states", "method": {"name": "r²SCAN, with Löwdin's projections of the states", "program": "our DFT code", "known_error": "In our tests on 61 crystals, our DFT code and VASP agreed within 0.05 eV on a centre and 1 point on a share nine times in ten, but another choice of orbitals often changes a share by 10 to 60% of itself, and typically moves a centre by 0.1 eV, or by 0.3 for an early metal's d and 0.7 for a metal's p."}, "notes": ["Our DFT code projects the states on free atoms' orbitals, made orthogonal by Löwdin's method, and our own script averages over energy, so counts and shares are approximate.", "A shell's centre is the mean energy of the middle 80% of its filled states, over all its element's atoms, and its marks are the means around their 10% and 90% points. Its count includes its share of the bonds, so a formally empty shell has one too.", "Energies are from the valence-band top, and states are counted down to −17 eV. A shell may have gaps between its marks, so its centre is a mean and needn't be a level. Weight in a distant band can pull a mark far out, and the centre too.", "The shares of the highest filled and the lowest empty state are means over any states that are degenerate with them. Those within 0.3 eV can differ, since a flatter band nearby can outweigh that state.", "The rest of the states lies in shells that aren't named, such as most elements' outer s, or in no orbital, as between the atoms.", "These states are calculated without spin–orbit coupling, which would split Sn 5p.", "The remaining notes are on the crystal's structure and ground state.", "The gap in r²SCAN is typically 20 to 30% too narrow, by our tests."], "structure": {"cell": {"a": 5.297, "c": 10.645}, "sites": [["Be", "2a", 0, 0, 0], ["Be", "2c", 0, 0.5, 0.25], ["Sn", "2b", 0, 0, 0.5], ["Ge", "2d", 0, 0.5, 0.75], ["P", "8g", 0.2121, 0.2351, 0.1302]], "relaxed_in": "r²SCAN", "starting_structure": "a calculated one from the Open Quantum Materials Database"}, "values": {"filled_shells": {"Sn 5s": {"electrons_per_atom": 1.2, "centre_eV": -8.03, "lower_mark_eV": -12.1, "upper_mark_eV": -4.4}, "Sn 5p": {"electrons_per_atom": 2.2, "centre_eV": null, "lower_mark_eV": null, "upper_mark_eV": -1.4}, "Ge 4s": {"electrons_per_atom": 1.3, "centre_eV": -9.6, "lower_mark_eV": -12.9, "upper_mark_eV": -5.7}, "Ge 4p": {"electrons_per_atom": 2.4, "centre_eV": null, "lower_mark_eV": null, "upper_mark_eV": -2.0}, "P 3p": {"electrons_per_atom": 3.6, "centre_eV": -3.18, "lower_mark_eV": -6.5, "upper_mark_eV": -1.1}}, "shares_within_0.3_eV_of_the_valence_band_top_percent": {"P 3p": 80, "Sn 5p": 5, "Ge 4p": 3, "the rest": 12}, "shares_within_0.3_eV_of_the_conduction_band_bottom_percent": {"P 3p": 41, "Ge 4s": 13, "Sn 5s": 11, "Sn 5p": 6, "Ge 4p": 5, "the rest": 23}, "shares_of_the_highest_filled_state_percent": {"P 3p": 83, "Sn 5p": 4, "Ge 4p": 2, "the rest": 11}, "shares_of_the_lowest_empty_state_percent": {"P 3p": 46, "Sn 5s": 17, "Ge 4s": 14, "Sn 5p": 4, "Ge 4p": 2, "the rest": 17}}, "ground_state": {"method": "r²SCAN", "program": "our DFT code", "energy_above_hull_meV_per_atom": 14, "magnetic_order": "none"}, "notes_on_the_results": {"notes": ["Part of Sn 5p lies far down, among the s bands, which pull its lower mark down to −11.0 eV, and can pull its centre too, which comes out at −4.39 eV, so neither is given as a value.", "Part of Ge 4p lies far down, among the s bands, which pull its lower mark down to −11.0 eV, and can pull its centre too, which comes out at −4.91 eV, so neither is given as a value."]}, "run_times": {"this_property": ["Our DFT code, r²SCAN single point with density of states (8 atoms, 6×6×6 k-mesh, 12×12×12 k-mesh for the density of states): 13 s on 16 vCPUs (AMD EPYC)."]}}